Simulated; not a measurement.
{"material": "amorphous SiO₂/largely crystalline HfO₂ with an oxide layer of 75% Pr and 25% Ba", "family": "dipole layers between amorphous silica and largely crystalline hafnia", "design": {"dopant": "Ba", "codopant": "Pr", "share": 75}, "added_cations_1e14_per_cm2": {"Ba": 1.81, "Pr": 5.44}, "method": "Learned potentials made this structure. NEP89 quenched the two films, and PET-MAD relaxed them, and then, with every mass set to 25 u, melted the middle of the stack at 5000 K, held it at 3200 K for 4.5 ps, cooled it to 1400 K in 9 ps and then to 100 K, and relaxed it. r²SCAN in our DFT code at 500 eV (PAW, Γ point, dipole correction) then relaxed it for up to 12 steps, towards 0.12 eV/Å. Atoms tagged 0 stayed where the potentials put them, and those tagged 2 moved as one body. The undoped stacks' and crystalline oxides' values were calculated beforehand in our DFT code, with the same PAW files. A threshold shift is the vacuum step of a blank, which is the same stack with a layer of HfO₂, less this stack's. The learned potential is poor for open 4f shells, so it melted La in place of Pr, and only the DFT relaxation tells the two apart. There Pr is trivalent, with its 4f electrons held in the core, so their levels are left out of the gap.", "check_against_measurements": "This method missed its check: for six elements, differences between mean shifts were 0.32 V off, where 0.25 was allowed and predicting no change gives 0.44. That supports a large change's direction, and not its size. The other quantities are unchecked. No measured shift was compared for Ba. No measured shift was compared for Pr.", "limits": "There is no silicon channel, gate metal or fixed charge, and the layer was put at the interface by hand. The potentials have no explicit long-range electrostatics. PET-MAD's energies favour large dipoles more than r²SCAN's do, so it probably exaggerates differences between layers. The slab's free faces can set its gap. The melt's height is fixed by an assumed volume for each oxide, which the added thickness mostly repeats.", "note": "This is one small glass. Its step scatters from glass to glass by 0.6 to 1.2 V, depending on the layer, so only the mean of many is a prediction. A state's shares are as our DFT code divides it among the atoms, and another division would give other shares.", "caution": "Some of these results are doubtful; see the notes after them.", "zero_of_the_shifts": "The blank only adds HfO₂ to HfO₂, which should shift nothing, yet its vacuum step lies 0.26 ± 0.05 V from that of the stack with no layer, for an unknown cause. So the zero of these shifts is unsure by about that much, and those from the blank were mostly more negative than the measured ones.", "threshold_shift_of_all_cells_V": {"mean": -0.905, "standard_error": 0.081, "cells": 128, "mean_from_the_stack_with_no_layer": -0.641}, "r2SCAN": {"vacuum_step_hafnia_less_silica_eV": -0.583, "slab_gap_eV": 4.017, "highest_filled_state_shares": {"Si": 0.01, "O": 0.94, "Hf": 0.02, "Ba": 0.0, "Pr": 0.03}, "lowest_empty_state_shares": {"Si": 0.09, "O": 0.58, "Hf": 0.04, "Ba": 0.03, "Pr": 0.27}, "threshold_shift_V": -0.822, "largest_force_left_eV_per_angstrom": 0.066, "dopants": {"Ba": {"effective_coordination_number": 5.5, "oxygen_bond_angstrom": 2.708, "share_of_its_oxygens_on_Si": 0.45, "share_of_its_oxygens_on_Hf": 0.45}, "Pr": {"effective_coordination_number": 4.88, "oxygen_bond_angstrom": 2.381, "share_of_its_oxygens_on_Si": 0.5, "share_of_its_oxygens_on_Hf": 0.45}}, "Si_O_Si_bridges": 42, "oxygens_on_one_Si": 12, "O_O_bonds": 0}, "structure_from_the_learned_potentials": {"cell_angstrom": [10.5, 10.5, 29.0], "elements": "Si O Si O O Si Si O Si O O O O Si O Si O O O O Si O Si O O Si Si Si O O O O Si O O Si O O O Si O O O Si O Si O O O O O O O Si Si O O O O O O O Si Si Si O Si O O Si O O O Hf O O O Hf Hf O Hf O O O O O O O O O O Hf O O O Hf O O O Hf O O O O O Hf O O O Hf O Hf O Hf Hf O Hf O O O O O Hf Hf O Hf Hf O O O Hf O Hf Hf O O Hf O O O Hf O Hf Hf O Ba Pr O O Pr O O Pr O Pr Pr O O O Pr O O Ba", "tags": "0000110001101111111110100001111010101101010011010100110011100000000011001221112122121221222111111121221122212212212212111222111122122112212221111111111111111111111", "positions_angstrom": [[4.75, 7.036, 8.474], [2.42, 5.132, 5.728], [0.911, 1.338, 5.993], [9.968, 1.146, 5.224], [0.197, 10.072, 11.987], [7.378, 5.674, 9.134], [4.015, 5.354, 6.106], [6.361, 6.863, 8.684], [9.177, 10.267, 5.657], [10.119, 8.418, 9.321], [10.313, 6.461, 14.975], [8.077, 5.046, 7.827], [4.629, 2.736, 15.017], [4.106, 1.819, 11.09], [6.68, 4.509, 9.999], [10.382, 8.714, 12.847], [2.664, 5.458, 10.116], [10.067, 7.504, 11.761], [4.622, 1.243, 9.577], [2.126, 8.076, 9.747], [1.488, 4.826, 9.148], [4.184, 5.686, 7.715], [2.948, 6.965, 10.66], [8.884, 2.545, 7.939], [4.571, 6.675, 5.318], [6.017, 2.934, 6.081], [1.333, 4.062, 6.322], [7.362, 10.431, 10.876], [1.179, 8.469, 13.771], [7.994, 8.918, 10.658], [2.696, 2.666, 10.925], [9.097, 10.41, 7.297], [1.339, 3.316, 11.524], [2.568, 8.235, 5.337], [6.131, 10.143, 11.825], [8.727, 3.839, 6.965], [3.103, 7.212, 12.215], [7.114, 0.774, 9.499], [7.56, 3.459, 5.876], [9.155, 7.811, 10.434], [10.188, 4.301, 6.328], [7.527, 3.774, 12.496], [1.618, 2.688, 5.487], [0.97, 7.788, 8.69], [0.752, 6.159, 8.622], [9.994, 0.878, 11.347], [4.386, 8.223, 7.414], [0.235, 2.164, 11.988], [6.209, 0.022, 7.333], [9.972, 0.831, 9.736], [0.701, 8.116, 7.155], [10.209, 9.089, 5.136], [0.595, 3.982, 10.207], [4.161, 3.883, 16.005], [6.171, 10.5, 5.703], [0.667, 1.459, 7.593], [8.479, 6.389, 10.099], [5.25, 2.946, 11.56], [4.416, 7.35, 10.023], [5.818, 1.536, 5.241], [7.659, 10.104, 5.127], [1.819, 3.884, 7.843], [4.148, 8.184, 5.791], [5.887, 1.155, 8.442], [1.2, 8.951, 5.851], [4.926, 4.071, 5.688], [9.696, 1.158, 8.183], [5.078, 9.391, 5.201], [8.424, 0.833, 11.767], [6.277, 4.266, 11.583], [1.77, 10.483, 5.863], [5.759, 2.565, 7.651], [6.515, 6.255, 18.101], [4.258, 2.459, 23.449], [0.257, 9.463, 21.861], [6.681, 4.231, 20.156], [4.253, 0.96, 19.418], [5.368, 9.658, 19.763], [6.924, 7.709, 22.346], [9.317, 6.415, 18.016], [4.26, 5.958, 23.448], [3.114, 0.71, 23.871], [6.676, 0.753, 20.242], [5.557, 7.708, 23.818], [1.44, 4.185, 20.201], [0.26, 5.961, 21.86], [5.508, 9.462, 21.862], [1.388, 7.696, 20.149], [0.305, 4.209, 23.815], [8.034, 2.459, 22.057], [8.036, 5.959, 22.055], [2.694, 4.303, 18.492], [9.259, 7.722, 20.138], [9.144, 9.438, 18.184], [1.702, 2.409, 18.277], [5.436, 5.796, 19.758], [3.81, 9.061, 18.632], [9.385, 0.718, 20.119], [8.364, 4.209, 23.868], [10.403, 5.914, 19.695], [5.505, 2.46, 21.862], [3.116, 7.71, 23.87], [4.509, 3.557, 17.614], [2.524, 4.194, 16.208], [0.254, 2.458, 21.858], [9.509, 2.458, 23.445], [3.113, 4.21, 23.873], [10.319, 10.169, 15.649], [5.555, 4.208, 23.818], [9.512, 9.458, 23.449], [6.801, 2.163, 18.095], [9.509, 5.958, 23.446], [0.308, 0.71, 23.817], [0.113, 2.449, 19.703], [1.673, 4.209, 22.344], [2.786, 9.46, 22.058], [9.556, 8.319, 15.591], [5.508, 5.959, 21.861], [7.757, 7.935, 16.305], [4.131, 4.134, 19.966], [9.492, 4.118, 19.572], [8.366, 0.711, 23.873], [4.26, 9.46, 23.447], [6.923, 0.709, 22.347], [1.256, 9.398, 18.171], [10.481, 9.409, 19.795], [7.934, 7.762, 18.511], [1.319, 4.334, 12.783], [2.783, 2.46, 22.06], [2.787, 5.958, 22.058], [5.5, 2.602, 19.562], [5.556, 0.711, 23.82], [1.672, 0.709, 22.343], [2.341, 7.633, 18.224], [6.362, 7.748, 20.172], [8.035, 9.46, 22.064], [1.674, 7.709, 22.344], [1.333, 5.838, 18.195], [8.366, 7.706, 23.872], [0.307, 7.711, 23.816], [6.922, 4.209, 22.344], [9.559, 1.919, 17.89], [8.049, 0.665, 18.612], [2.606, 0.44, 18.356], [2.75, 7.673, 16.236], [8.119, 4.243, 17.286], [9.462, 4.676, 13.439], [9.382, 3.262, 15.037], [2.647, 0.567, 16.351], [0.426, 1.78, 16.028], [9.002, 8.73, 13.715], [6.615, 9.562, 18.241], [2.919, 10.037, 14.286], [3.86, 6.289, 18.552], [5.252, 7.432, 16.373], [5.514, 7.904, 12.338], [1.448, 0.599, 20.151], [4.768, 8.695, 14.358], [4.7, 5.393, 15.545], [2.11, 6.172, 14.556], [5.75, 5.665, 12.181], [3.817, 0.81, 12.329], [6.391, 1.657, 13.722]]}, "structure_after_r2SCAN": {"cell_angstrom": [10.5, 10.5, 29.0], "elements": "Si O Si O O Si Si O Si O O O O Si O Si O O O O Si O Si O O Si Si Si O O O O Si O O Si O O O Si O O O Si O Si O O O O O O O Si Si O O O O O O O Si Si Si O Si O O Si O O O Hf O O O Hf Hf O Hf O O O O O O O O O O Hf O O O Hf O O O Hf O O O O O Hf O O O Hf O Hf O Hf Hf O Hf O O O O O Hf Hf O Hf Hf O O O Hf O Hf Hf O O Hf O O O Hf O Hf Hf O Ba Pr O O Pr O O Pr O Pr Pr O O O Pr O O Ba", "tags": "0000110001101111111110100001111010101101010011010100110011100000000011001221112122121221222111111121221122212212212212111222111122122112212221111111111111111111111", "positions_angstrom": [[4.75, 7.036, 8.474], [2.42, 5.132, 5.728], [0.911, 1.338, 5.993], [9.968, 1.146, 5.224], [0.165, 9.958, 11.937], [7.312, 5.616, 9.112], [4.015, 5.354, 6.106], [6.361, 6.863, 8.684], [9.177, 10.267, 5.657], [10.054, 8.369, 9.234], [10.078, 6.233, 14.612], [8.077, 5.046, 7.827], [4.812, 2.959, 14.669], [4.047, 1.739, 10.976], [6.545, 4.426, 9.854], [10.23, 8.578, 12.729], [2.639, 5.486, 10.134], [10.1, 7.393, 11.587], [4.593, 1.157, 9.488], [2.098, 8.11, 9.761], [1.486, 4.828, 9.148], [4.184, 5.686, 7.715], [2.935, 7.0, 10.659], [8.884, 2.545, 7.939], [4.571, 6.675, 5.318], [6.017, 2.934, 6.081], [1.333, 4.062, 6.322], [7.354, 10.404, 10.81], [0.958, 8.318, 13.721], [7.944, 8.862, 10.579], [2.676, 2.647, 10.742], [9.097, 10.41, 7.297], [1.349, 3.237, 11.428], [2.568, 8.235, 5.337], [6.093, 10.158, 11.714], [8.727, 3.839, 6.965], [3.085, 7.284, 12.211], [7.141, 0.805, 9.466], [7.56, 3.459, 5.876], [9.099, 7.741, 10.337], [10.188, 4.301, 6.328], [7.46, 3.694, 12.269], [1.618, 2.688, 5.487], [0.97, 7.788, 8.69], [0.764, 6.158, 8.606], [10.004, 0.786, 11.308], [4.386, 8.223, 7.414], [0.287, 2.061, 11.924], [6.209, 0.022, 7.333], [9.995, 0.772, 9.706], [0.701, 8.116, 7.155], [10.209, 9.089, 5.136], [0.555, 3.972, 10.172], [4.217, 4.088, 15.584], [6.171, 10.5, 5.703], [0.667, 1.459, 7.593], [8.405, 6.301, 10.113], [5.173, 2.846, 11.464], [4.395, 7.375, 10.009], [5.818, 1.536, 5.241], [7.659, 10.104, 5.127], [1.819, 3.884, 7.843], [4.148, 8.184, 5.791], [5.887, 1.155, 8.442], [1.2, 8.951, 5.851], [4.926, 4.071, 5.688], [9.696, 1.158, 8.183], [5.078, 9.391, 5.201], [8.438, 0.762, 11.718], [6.162, 4.182, 11.452], [1.77, 10.483, 5.863], [5.759, 2.565, 7.651], [6.488, 6.323, 17.673], [4.076, 2.605, 22.912], [0.076, 9.608, 21.324], [6.542, 4.34, 19.649], [4.114, 1.124, 18.833], [5.191, 9.833, 19.244], [6.742, 7.854, 21.809], [9.376, 6.874, 17.343], [4.079, 6.103, 22.911], [2.933, 0.855, 23.334], [6.51, 0.908, 19.7], [5.375, 7.853, 23.282], [1.267, 4.344, 19.666], [0.078, 6.107, 21.324], [5.326, 9.607, 21.325], [1.218, 7.838, 19.619], [0.123, 4.354, 23.278], [7.852, 2.604, 21.52], [7.854, 6.105, 21.518], [2.579, 4.426, 17.987], [9.081, 7.82, 19.641], [8.956, 9.594, 17.725], [1.572, 2.551, 17.758], [5.294, 5.903, 19.25], [3.651, 9.221, 18.108], [9.223, 0.886, 19.621], [8.182, 4.355, 23.332], [10.294, 6.099, 19.137], [5.324, 2.606, 21.325], [2.934, 7.856, 23.333], [4.53, 3.815, 17.212], [2.559, 4.285, 15.791], [0.073, 2.604, 21.321], [9.328, 2.604, 22.908], [2.932, 4.355, 23.336], [9.923, 10.1, 15.212], [5.374, 4.354, 23.281], [9.331, 9.604, 22.912], [6.686, 2.3, 17.519], [9.327, 6.104, 22.909], [0.126, 0.856, 23.281], [-0.036, 2.617, 19.157], [1.491, 4.355, 21.808], [2.604, 9.606, 21.522], [9.389, 8.155, 15.396], [5.327, 6.104, 21.324], [7.511, 8.009, 15.884], [3.965, 4.268, 19.495], [9.366, 4.34, 18.922], [8.185, 0.857, 23.336], [4.078, 9.605, 22.91], [6.741, 0.855, 21.81], [1.081, 9.544, 17.646], [10.315, 9.568, 19.273], [7.744, 7.928, 18.07], [1.33, 4.266, 12.67], [2.602, 2.606, 21.523], [2.605, 6.104, 21.522], [5.373, 2.765, 18.995], [5.374, 0.856, 23.283], [1.491, 0.854, 21.806], [2.193, 7.789, 17.718], [6.173, 7.904, 19.655], [7.853, 9.605, 21.528], [1.493, 7.855, 21.807], [1.248, 5.962, 17.648], [8.184, 7.852, 23.335], [0.125, 7.856, 23.28], [6.74, 4.355, 21.807], [9.431, 2.046, 17.398], [7.899, 0.82, 18.11], [2.449, 0.59, 17.821], [2.653, 7.852, 15.771], [8.068, 4.414, 16.672], [9.42, 4.654, 13.001], [9.176, 3.125, 14.568], [2.453, 0.665, 15.82], [0.178, 1.66, 15.512], [8.781, 8.478, 13.433], [6.441, 9.676, 17.73], [2.816, 9.849, 13.922], [3.75, 6.484, 18.068], [5.1, 7.616, 16.085], [5.646, 7.886, 12.235], [1.277, 0.746, 19.607], [4.837, 8.809, 14.107], [4.616, 5.617, 15.111], [1.998, 6.122, 14.276], [5.67, 5.601, 12.011], [3.622, 0.69, 12.116], [6.585, 1.611, 13.703]]}, "notes_on_the_results": {"known_limit": "Where our DFT code holds a lanthanide's 4f shell in the core, it uses pslibrary's PAW files with an added f projector. That projector was set by agreement with VASP, so a repeat in VASP isn't wholly independent. "}, "run_times": ["melt and quench of 2 cells with the learned potential PET-MAD, 64 runs (163 atoms): 4,009 to 5,451 s each on 4 vCPUs (AMD EPYC).", "r²SCAN relaxation in our DFT code, 128 runs (163 atoms): 138 to 1,197 s each on 16 vCPUs (AMD EPYC, Intel Xeon).", "HSE06 single point in our DFT code, 4 runs (163 atoms): 580 to 788 s each on 16 vCPUs (AMD EPYC)."]}